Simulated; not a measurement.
{"guest": "Ga", "face": "Cu(110)", "about": "Ga in place of Cu, from the face inwards. That bears on whether it gathers at the face of a growing film of Cu, or is buried in it.", "method": "Plane-wave PAW DFT in VASP 6.6.1, with its usual datasets at 450 eV. rev-vdW-DF2 made the structures, from the proposals of the learned potential PET-MAD. RPBE, BEEF-vdW and r²SCAN+rVV10 are single points on those, with all lengths scaled to each one's own lattice. The face is an ideal one, in a small cell with no other defect, and energies are electronic unless they say otherwise. The slab is Cu54, 10.1 Å thick with its lowest 18 atoms held, in a cell of 0.55 nm² by 23.7 Å. Its k-mesh is 3×3 for structures and 7×7 for energies, which are extrapolated from a Gaussian smearing of 0.2 eV, and have a dipole correction. The slab's runs have no spin, and each state was tested for a magnet from one start in rev-vdW-DF2. Against rev-vdW-DF2's, lengths are +2.0% in RPBE, +1.6% in BEEF-vdW, -1.0% in r²SCAN+rVV10. The guest is counted from GaH3 less 3/2 H2, in the gas, and the atom that it replaces from solid Cu.", "search": "One Cu atom was replaced in each of 4 of its planes. At each site, PET-MAD relaxed 32 starts up to 1.5 Å off the site, and DFT the lowest one or two that stayed within 2.4 Å of it and left the other atoms on theirs. Any structure in which whole planes of the film had slid was set aside, even if lower, since these values are for the unfaulted film. The guest may be lower between the atoms, on top of the face, or where a neighbour has filled the site, none of which is sought here, and nor is any barrier.", "known_errors": ["Our check against measurements, mostly quoted ones, had only lone atoms in pure metals, with no halogen and only two on a lattice site. It added the interstitials' zero-point energies. For the deepest H's energy against the enthalpy of solution in the bulk, in 14 cases (H), rev-vdW-DF2 was off by a mean 0.11 eV (24% of their mean size), and by 21% in the changes between them, which met our mark. The first figure is 42% in RPBE, 52% in BEEF-vdW and 23% in r²SCAN+rVV10. For the face's state against the deepest, beside the enthalpy of segregation, in 15 cases (C, S, Si and H), rev-vdW-DF2 was off by a mean 0.29 eV (23% of their mean size), and by 56% in the changes between them, which missed our mark. The first figure is 25% in RPBE, 25% in BEEF-vdW and 30% in r²SCAN+rVV10. Those on a lattice site were off by 0.70 eV (50%) and 0.75 eV (79%), against measurements that we had marked beforehand as weak.", "In random samples, the differences between a case's states and tops moved by a mean 0.01 eV (1% of their mean size) and at most 0.10 eV, in 174 cases, with two more k-points each way in rev-vdW-DF2. Lone atoms' formation energies then moved by a mean 0.01 eV (1% of their mean size) and at most 0.14 eV, in 171 cases. The Bader charges' grid wasn't tested.", "Our DFT code, a second code with its own datasets, differed on the energies between states and tops by a mean 0.02 eV (1% of their mean size) and at most 0.14 eV, in 122 cases, and in r²SCAN+rVV10 by a mean 0.02 eV (1% of their mean size) and at most 0.15 eV, in 122 cases. It didn't repeat the formation energies.", "On lattice sites, a larger slab moved those differences in rev-vdW-DF2 by a mean 0.11 eV (13% of their mean size) and at most 0.53 eV, in 18 cases, and the formation energies by a mean 0.09 eV (5% of their mean size) and at most 0.59 eV, in 20 cases.", "Between the atoms, a larger slab moved those differences in rev-vdW-DF2 by a mean 0.08 eV (4% of their mean size) and at most 0.37 eV, in 9 cases, and the formation energies by a mean 0.05 eV (4% of their mean size) and at most 0.20 eV, in 9 cases.", "With three times the starts, on the same potential, 1 of 119 states and 1 of 15 tops were new or over 0.05 eV lower."], "sites": [{"site_under_the_outermost_atoms_Å": 0.0, "the_guest_lies": "in the site", "formation_energy_eV": {"rev-vdW-DF2": -2.32, "RPBE": -1.87, "BEEF-vdW": -2.07, "r²SCAN+rVV10": -2.44, "range": "0.57 eV, 26% of their mean size", "signs": "agree"}, "energy_over_that_at_3.7_Å_eV": {"rev-vdW-DF2": -0.48, "RPBE": -0.38, "BEEF-vdW": -0.39, "r²SCAN+rVV10": -0.49, "range": "0.11 eV, 25% of their mean size", "signs": "agree"}, "in_rev-vdW-DF2": {"move_off_the_site_Å": 0.17, "height_over_the_clean_face's_outermost_atoms_Å": 0.17, "nearest_neighbours_Å": {"Cu": [2.55, 2.55, 2.57, 2.57, 2.57, 2.57, 2.67]}, "bader_charge_e": 0.21, "largest_move_of_a_film_atom_Å": 0.03, "it_and_its_neighbours_Å": "Ga 0.00 0.00 0.17; Cu -0.85 2.40 0.03; Cu 0.85 -2.40 0.03; Cu -1.27 -1.80 -1.14; Cu 1.27 1.80 -1.14; Cu -2.13 0.60 -1.15; Cu 2.13 -0.60 -1.15; Cu 0.00 0.00 -2.49"}}, {"site_under_the_outermost_atoms_Å": 1.2, "the_guest_lies": "in the site", "formation_energy_eV": {"rev-vdW-DF2": -1.98, "RPBE": -1.62, "BEEF-vdW": -1.78, "r²SCAN+rVV10": -2.12, "range": "0.50 eV, 27% of their mean size", "signs": "agree"}, "energy_over_that_at_3.7_Å_eV": {"rev-vdW-DF2": -0.15, "RPBE": -0.12, "BEEF-vdW": -0.11, "r²SCAN+rVV10": -0.17, "range": "0.06 eV, 44% of their mean size", "signs": "agree"}, "in_rev-vdW-DF2": {"move_off_the_site_Å": 0.23, "height_over_the_clean_face's_outermost_atoms_Å": -0.93, "nearest_neighbours_Å": {"Cu": [2.48, 2.48, 2.49, 2.49, 2.56, 2.56, 2.69, 2.69, 2.69, 2.69, 2.78]}, "bader_charge_e": 0.26, "largest_move_of_a_film_atom_Å": 0.1, "it_and_its_neighbours_Å": "Ga 0.00 0.00 -0.93; Cu 1.35 1.85 0.03; Cu -1.35 -1.85 0.03; Cu -2.22 0.58 0.03; Cu 2.22 -0.58 0.03; Cu -0.86 2.41 -1.11; Cu 0.86 -2.41 -1.10; Cu -1.26 -1.80 -2.48; Cu 1.26 1.81 -2.48; Cu 2.12 -0.61 -2.48; Cu -2.12 0.61 -2.48; Cu 0.00 0.00 -3.71"}}, {"site_under_the_outermost_atoms_Å": 2.5, "the_guest_lies": "in the site", "formation_energy_eV": {"rev-vdW-DF2": -1.84, "RPBE": -1.5, "BEEF-vdW": -1.67, "r²SCAN+rVV10": -1.96, "range": "0.46 eV, 26% of their mean size", "signs": "agree"}, "energy_over_that_at_3.7_Å_eV": {"rev-vdW-DF2": -0.01, "RPBE": 0.0, "BEEF-vdW": 0.01, "r²SCAN+rVV10": -0.01, "range": "0.02 eV, of values near zero", "signs": "too near zero to tell"}, "in_rev-vdW-DF2": {"move_off_the_site_Å": 0.0, "height_over_the_clean_face's_outermost_atoms_Å": -2.47, "nearest_neighbours_Å": {"Cu": [2.51, 2.56, 2.56, 2.56, 2.56, 2.56, 2.57, 2.57, 2.6, 2.6, 2.6, 2.6]}, "bader_charge_e": 0.29, "largest_move_of_a_film_atom_Å": 0.04, "it_and_its_neighbours_Å": "Ga 0.00 0.00 -2.47; Cu 0.00 0.00 0.04; Cu 1.28 1.82 -3.74; Cu -1.28 -1.82 -3.74; Cu 2.14 -0.61 -3.74; Cu -2.14 0.61 -3.74; Cu 0.00 0.00 -5.03; Cu -0.86 2.42 -2.46; Cu 0.85 -2.42 -2.46; Cu -1.28 -1.81 -1.12; Cu 1.28 1.81 -1.12; Cu 2.14 -0.61 -1.12; Cu -2.14 0.61 -1.12"}}, {"site_under_the_outermost_atoms_Å": 3.7, "the_guest_lies": "in the site", "formation_energy_eV": {"rev-vdW-DF2": -1.83, "RPBE": -1.49, "BEEF-vdW": -1.68, "r²SCAN+rVV10": -1.96, "range": "0.47 eV, 27% of their mean size", "signs": "agree"}, "in_rev-vdW-DF2": {"move_off_the_site_Å": 0.02, "height_over_the_clean_face's_outermost_atoms_Å": -3.72, "nearest_neighbours_Å": {"Cu": [2.56, 2.56, 2.56, 2.56, 2.56, 2.56, 2.58, 2.58, 2.58, 2.58, 2.58, 2.62]}, "bader_charge_e": 0.26, "largest_move_of_a_film_atom_Å": 0.06, "it_and_its_neighbours_Å": "Ga 0.00 0.00 -3.72; Cu 1.28 1.81 -2.45; Cu -1.28 -1.81 -2.45; Cu -2.14 0.61 -2.45; Cu 2.14 -0.61 -2.45; Cu 0.86 -2.42 -3.73; Cu -0.86 2.42 -3.73; Cu -1.28 -1.82 -5.02; Cu 1.28 1.82 -5.02; Cu 2.14 -0.60 -5.02; Cu -2.14 0.60 -5.02; Cu 0.00 0.00 -6.30; Cu 0.00 0.00 -1.10"}}], "run_times": ["rev-vdW-DF2 single points on a crystal at several volumes in VASP (1 atoms): 406 s on 16 vCPUs (AMD EPYC).", "RPBE single points on a crystal at several volumes in VASP (1 atoms): 24 s on 16 vCPUs (AMD EPYC).", "BEEF-vdW single points on a crystal at several volumes in VASP (1 atoms): 333 s on 16 vCPUs (AMD EPYC).", "r²SCAN+rVV10 single points on a crystal at several volumes in VASP (1 atoms): 81 s on 16 vCPUs (AMD EPYC).", "a search with the learned potential PET-MAD, 5 runs (54 atoms): 37 to 62 s each on 16 vCPUs (AMD EPYC, Intel Xeon).", "rev-vdW-DF2 relaxation of a slab in VASP, with the learned potential PET-MAD choosing the steps, 6 runs (54 atoms): 456 to 746 s each on 16 vCPUs (AMD EPYC, Intel Xeon).", "rev-vdW-DF2 single point on a slab in VASP, with Bader's charges by critic2, 5 runs (54 atoms): 618 to 1,305 s each on 16 vCPUs (AMD EPYC).", "RPBE, BEEF-vdW and r²SCAN+rVV10 single points on a slab in VASP, 5 runs (54 atoms): 5,677 to 10,606 s each on 16 vCPUs (AMD EPYC, Intel Xeon).", "rev-vdW-DF2 test for spin in VASP, 5 runs (54 atoms): 1,014 to 1,385 s each on 16 vCPUs (AMD EPYC).", "rev-vdW-DF2 relaxation of a molecule, and its single points in four functionals, in VASP, 2 runs (2 to 4 atoms): 132 to 321 s each on 16 vCPUs (AMD EPYC)."]}